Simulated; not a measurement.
{"formula": "C12H9ClN2O4", "space_group": "P-1", "property": "band gap", "method": {"name": "HSE06, without phonons or spin–orbit coupling, but for the values that name the coupling", "program": "dft", "known_error": ""}, "notes": ["Coordinates of k are in the reciprocal axes of the conventional cell."], "structure": {"cell": {"a": 5.721, "b": 9.435, "c": 10.339, "alpha": 93.04, "beta": 101.41, "gamma": 97.31}, "sites": [["C", "2i", -0.0031, 0.155, 0.2242], ["C", "2i", 0.0062, 0.1658, 0.3623], ["C", "2i", 0.1888, 0.9078, 0.5933], ["C", "2i", 0.1923, 0.2312, 0.1777], ["C", "2i", 0.2071, 0.2477, 0.4504], ["C", "2i", 0.366, 0.9886, 0.8192], ["C", "2i", 0.375, 0.9853, 0.6842], ["C", "2i", 0.3662, 0.292, -0.0043], ["C", "2i", 0.3904, 0.3112, 0.2661], ["C", "2i", 0.3929, 0.3175, 0.4043], ["C", "2i", 0.42, 0.6209, 0.7865], ["C", "2i", 0.4303, 0.6329, 0.9211], ["H", "2i", 0.039, 0.1742, -0.0174], ["H", "2i", 0.1885, 0.9006, 0.4882], ["H", "2i", 0.2085, 0.2535, 0.5553], ["H", "2i", 0.2652, 0.5592, 0.7202], ["H", "2i", 0.2847, 0.584, 0.9636], ["H", "2i", 0.3419, 0.2829, 0.8891], ["H", "2i", 0.5147, 0.0482, 0.8918], ["H", "2i", 0.4524, 0.6227, 0.5284], ["H", "2i", 0.5297, 0.0434, 0.6554], ["O", "2i", 0.0742, 0.5634, 0.1346], ["O", "2i", 0.092, 0.6177, 0.3629], ["O", "2i", 0.1055, 0.8052, 0.2194], ["O", "2i", 0.4379, 0.6771, 0.2724], ["N", "2i", 0.1859, 0.9214, 0.8652], ["N", "2i", 0.1882, 0.2272, 0.0462], ["Cl", "2i", 0.1777, 0.6648, 0.2478]], "relaxed_in": "r²SCAN+rVV10", "starting_structure": "a measured one from the Crystallography Open Database"}, "values": {"band_gap_eV": 3.45, "gap_type": "indirect", "valence_top_at": "zone-boundary point k = (0.5, 0, −0.5)", "conduction_bottom_at": "Γ", "least_direct_gap_eV": 3.52, "least_direct_gap_at": "zone-boundary point k = (0.5, −0.5, 0)", "band_gap_with_spin_orbit_eV": 3.45}, "ground_state": {"method": "r²SCAN+rVV10", "program": "dft", "energy_above_hull_meV_per_atom": 510, "band_gap_eV": 2.78, "magnetic_order": "none"}, "notes_on_the_results": {"notes": ["Spin–orbit coupling doesn't change the gap in r²SCAN on this structure, and so is taken not to change HSE06's.", "The remaining notes are on the crystal's structure and ground state.", "Its volume ends 7% smaller than in the measured structure from which it began. The calculation leaves out thermal and zero-point expansion."]}, "run_times": {"this_property": ["HSE06 single point with band energies (56 atoms, 20 k-points, bands at 7 k-points): 38 s on 32 vCPUs (Intel Xeon).", "r²SCAN single point, 2 runs (56 atoms): 15 s (20 k-points) and 27 s (84 k-points) on 16 vCPUs (Intel Xeon).", "r²SCAN single point with band energies, 2 runs (56 atoms, 20 k-points): 36 s (bands at 66 k-points) and 42 s (bands at 104 k-points) on 16 vCPUs (Intel Xeon).", "r²SCAN+SOC single point with band energies (56 atoms, 20 k-points, with a search for the band edges over many further k-points): 29 s on 16 vCPUs (Intel Xeon).", "Together these used 60 vCPU-minutes.", "Of these, the runs added for a study of the band edges with spin–orbit coupling (methods run: r²SCAN, r²SCAN+SOC) used 40 vCPU-minutes.", "A calculation may also rest on runs that weren't added for it."]}}